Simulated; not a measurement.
{"formula": "Ca2Si8PoO20", "space_group": "I422", "property": "relaxed structure and formation energy", "method": {"name": "r²SCAN", "program": "our DFT code", "known_error": "On oxides and halides in our tests, it missed measured formation enthalpies by 0.07 eV per atom and volumes by 1% on average."}, "notes": ["A learned potential took the relaxation's first steps, and DFT finished it. No distortion of lower symmetry was looked for, except any that an order of spins or orbitals brings, so the crystal may be unstable against one.", "The values with spin–orbit coupling rest on a further run, with no atom moved. All the others leave it out. In our tests on six compounds, our DFT code and VASP differed by 0.01 eV per atom on average in the coupling's effect on the formation energy.", "The hull is built from a list of measured and predicted phases of these elements, in the same method. Most of those were relaxed by a learned potential and then loosely by DFT, which in a few left the potential's cell as it was.", "Without spin–orbit coupling, which lowers free atoms of Tl, Pb, Bi and Po, the cohesive energy is too high.", "The density takes Po's mass number as 209.", "A label such as O1 counts that element's sites, in the structure's order.", "Our list of phases has no other structure of this formula, so none was compared.", "Nearly all the compounds of Po from which the hull is built are copies of like elements' compounds, so a missing competing phase is likelier than usual.", "Polonium has no stable isotope, so this crystal is radioactive.", "Without spin–orbit coupling, the gap in r²SCAN of a compound of Pb, Bi or Po can be far wider than the real one, as it is in PbTe and Bi₂Te₃.", "With spin–orbit coupling a gap in r²SCAN is usually too narrow, so it needn't be nearer the real one than the gap without."], "values": {"formation_energy_eV_per_atom": -2.901, "energy_above_hull_meV_per_atom": 16, "cohesive_energy_eV_per_atom": 6.14, "band_gap_eV": 5.24, "gap_is_direct": false, "least_direct_gap_eV": 5.4, "density_g_per_cm3": 3.41, "volume_Å3_per_atom": 13.11, "magnetic_order": "none", "formation_energy_with_spin_orbit_eV_per_atom": -2.873, "band_gap_with_spin_orbit_eV": 4.12, "least_direct_gap_with_spin_orbit_eV": 4.25, "dimensions_of_bonding": 3, "is_polar": false, "nearest_neighbours_Å": {"Si–O": 1.59, "Ca–O": 2.32, "Po–O": 2.32}, "neighbours": {"Ca": "8 O (4 at 2.32 and 4 at 2.63 Å)", "Si": "4 O at 1.59 to 1.65 Å [SiO₄ tetrahedron, angles 102 to 114°]", "Po": "8 O at 2.32 Å [PoO₈ square antiprism]", "O1": "2 Si at 1.61 Å (177° apart)", "O2": "2 Si at 1.63 and 1.65 Å (149° apart) and 1 Ca at 2.63 Å", "O3": "1 Si at 1.59 Å, 1 Po at 2.32 Å and 1 Ca at 2.32 Å"}, "shortest_distances_of_other_pairs_Å": {"Ca–Si": 3.14, "Si–Si": 3.16, "Ca–Po": 3.69, "Si–Po": 3.74}, "lowest_mixture_of_other_formulas": [{"formula": "SiO2", "space_group": "P3_221", "share_of_atoms": 0.581, "formation_energy_eV_per_atom": -3.021, "structure_is_from": "the Materials Project"}, {"formula": "CaSiO3", "space_group": "P-1", "share_of_atoms": 0.323, "formation_energy_eV_per_atom": -3.277, "structure_is_from": "the Materials Project"}, {"formula": "PoO2", "space_group": "Pbca", "share_of_atoms": 0.097, "formation_energy_eV_per_atom": -1.09, "structure_is_by_analogy": true}], "energy_above_that_mixture_meV_per_atom": 16}, "structure": {"cell": {"a": 7.382, "c": 14.912}, "sites": [["Ca", "4c", 0, 0.5, 0], ["Si", "16k", 0.1745, 0.2474, 0.6458], ["Po", "2a", 0, 0, 0], ["O", "8j", 0.209, 0.709, 0.25], ["O", "16k", 0.0443, 0.2501, 0.3761], ["O", "16k", 0.1023, 0.2496, 0.9203]], "relaxed_in": "r²SCAN", "before_relaxation": {"source": "a guess, made by putting other elements into another crystal's structure, with its cell estimated from like compounds, by learned potentials and a fit to DFT's volumes", "space_group": "I422", "cell": {"a": 7.39, "c": 14.903}, "sites": [["Ca", "4c", 0, 0.5, 0], ["Si", "16k", 0.1753, 0.2459, 0.6458], ["Po", "2a", 0, 0, 0], ["O", "8j", 0.2108, 0.7108, 0.25], ["O", "16k", 0.0431, 0.2499, 0.3764], ["O", "16k", 0.103, 0.2496, 0.9204]]}}, "notes_on_the_results": {"notes": ["Through its 8 O, Ca shares edges with 4 Si and 2 Po, and corners with 4 Si. Through its 4 O, Si shares an edge with 1 Ca, and corners with 1 Ca, 3 Si (Si–O–Si 149 to 177°) and 1 Po. Through its 8 O, Po shares edges with 4 Ca, and corners with 8 Si.", "The formation energy is relative to fcc Ca, diamond Si, simple cubic Po and O₂ molecules.", "The PoO₂ in the mixture lies 73 meV per atom below a measured form, which is in space group Fm-3m (COD 1534201).", "The relaxed crystal is itself among the listed phases, one built by analogy with a form of Ca₂ThSi₈O₂₀.", "No moments survive from a start with parallel spins.", "The band gap is indirect, from the zone-boundary point k = (0.5, 0.5, 0) to the zone-boundary point k = (0, 0, 1). The least direct gap lies at the zone-boundary point k = (0, 0, 1). Here k is in the reciprocal axes of the conventional cell."]}, "run_times": {"relaxation_and_ground_state": ["The learned potential PET-MAD, first guess at the structure, which DFT may not use (31 atoms): 14 s on 4 vCPUs (AMD EPYC).", "Our DFT code, r²SCAN single point, 2 runs (31 atoms): 19 s (16 k-points) and 63 s (3×3×3 k-mesh, spin-polarised) on 4 vCPUs (Intel Xeon).", "Our DFT code, r²SCAN single point (31 atoms, 5×5×5 k-mesh): 14 s on 16 vCPUs (Intel Xeon).", "Our DFT code, r²SCAN relaxation (31 atoms, 3×3×3 k-mesh, 7 steps): 48 s on 16 vCPUs (Intel Xeon).", "Our DFT code, r²SCAN single point with band energies, 3 runs (31 atoms, 3×3×3 k-mesh): from 23 s (bands at 34 k-points) to 36 s (bands at 42 k-points) on 16 vCPUs (Intel Xeon), summing to 84 s.", "Our DFT code, r²SCAN+SOC single point with band energies, 2 runs (31 atoms, 16 k-points): 96 s (bands at 9 k-points) and 6.8 min (with a search for the band edges over many further k-points) on 16 vCPUs (Intel Xeon).", "Together these used 3.0 vCPU-hours."]}}